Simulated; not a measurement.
{"material": "amorphous Sc₀.₇Al₀.₃O₀.₉₁N₀.₃₉ on GaN", "family": "amorphous insulators on GaN and silicon carbide", "design": {"channel": "GaN", "host": "Sc", "guest": "Al", "share": 0.3, "nitrogen": 0.3}, "what": "one periodic stack of amorphous Sc₀.₇Al₀.₃O₀.₉₁N₀.₃₉ and GaN(0001), with two interfaces", "formula": "Al16Ga120Sc37H18N143O54", "method": "Quenched from the melt with the learned potential PET-MAD, and partly relaxed in r²SCAN with the channel's inner planes held. The barriers use this stack's line-up, HSE06 edges for the channel, and dielectric-dependent PBE0 edges for the vibrating glass. The channel is two mirrored halves, whose backs are capped with hydrogen and face each other across a gap.", "check_against_measurements": {"summary": "Barriers for holes were compared with 18 photoemission values from three groups, mostly of simple oxides on GaN. A change of insulator within one group's values was 0.63 eV off, against 1.03 eV for predicting no change, but among the metal oxides alone it was hardly better than predicting no change. Barriers for electrons failed the same check (1.6 eV off, no better than no change), and oxynitrides, the interface's own dipole and the other properties are unchecked.", "properties": {"barrier for holes": {"bar": "missed, with an error in a change of 0.63 eV, where 0.5 was allowed and predicting no change gives 1.03", "least_change_taken_as_resolved": "0.65 eV"}}, "failed": {"barrier for electrons": "an error in a change of 1.63 eV, against a bar of 0.50 and 1.60 for predicting no change"}}, "known_limit": "Against 12 measured cases on GaN and SiC, ten of this method's conduction edges were within about 0.8 eV, as often high as low. MgO's was about 3 eV too low, and that of an oxide of Al and Ti 1.5 eV too high. So a change in the barrier for electrons between insulators was no better than predicting none.", "caveats": ["By our own rule, a cell is partly crystallised if its cations' strongest Bragg peak is over half a perfect crystal's. Glassy ones have 0.15 to 0.4 of it, and some lie between.", "The hybrid's gaps of these glasses can miss those of real films by about 2 eV either way. Silica's is 9.9 eV against a measured 8.9 (Afanas'ev and Stesmans, 2000), and MgO's barriers on GaN are 2.3 eV for holes and 0.1 for electrons, against a measured 1.2 and 2.8 (Supardan and colleagues, 2019)."], "quench_ps": 13.8, "partly_crystallised": false, "strongest_bragg_peak_of_the_cations": 0.236, "barriers_ev": {"electrons": 1.396, "holes": -0.178}, "r2scan_gap_at_one_k_point_ev": 1.881, "largest_force_left_ev_angstrom": 0.163, "structure_from_learned_potential": {"lattice_angstrom": [[9.567, 5.524, 0.0], [-9.567, 5.524, 0.0], [0.0, 0.0, 46.957]], "sites_fractional": [["Ga", 0.0021, 0.5005, 0.5982], ["Ga", 0.1735, 0.8396, 0.5995], ["Ga", 0.0016, 0.0027, 0.5979], ["Ga", 0.164, 0.3298, 0.5958], ["Ga", 0.334, 0.6661, 0.5945], ["Ga", 0.3333, 0.1688, 0.5954], ["Ga", 0.5052, 0.5021, 0.5975], ["Ga", 0.6693, 0.8332, 0.5982], ["Ga", 0.5009, 0.9959, 0.595], ["Ga", 0.6684, 0.3333, 0.5964], ["Ga", 0.836, 0.6677, 0.5976], ["Ga", 0.8297, 0.166, 0.6017], ["N", 0.1662, 0.6693, 0.5842], ["N", 0.3365, 0.0027, 0.5832], ["N", 0.1659, 0.1657, 0.5829], ["N", 0.3333, 0.4973, 0.5837], ["N", 0.5034, 0.831, 0.5828], ["N", 0.5019, 0.334, 0.5833], ["N", 0.671, 0.6687, 0.5835], ["N", 0.8347, 0.0034, 0.585], ["N", 0.6676, 0.1654, 0.5839], ["N", 0.8354, 0.5008, 0.5842], ["N", 0.0042, 0.8358, 0.5851], ["N", 0.9964, 0.3306, 0.5847], ["Ga", 0.1657, 0.6671, 0.5424], ["Ga", 0.3332, 0.9998, 0.5418], ["Ga", 0.1661, 0.1662, 0.5416], ["Ga", 0.3335, 0.4993, 0.5419], ["Ga", 0.5013, 0.8331, 0.5415], ["Ga", 0.5004, 0.3336, 0.5419], ["Ga", 0.6675, 0.6673, 0.5422], ["Ga", 0.8335, 0.0011, 0.543], ["Ga", 0.6678, 0.1667, 0.5423], ["Ga", 0.8339, 0.5004, 0.5423], ["Ga", 0.0008, 0.8338, 0.5428], ["Ga", 0.9984, 0.3323, 0.5427], ["N", 0.0, 0.5, 0.5286], ["N", 0.1667, 0.8333, 0.5286], ["N", 0.0, 0.0, 0.5286], ["N", 0.1667, 0.3333, 0.5286], ["N", 0.3333, 0.6667, 0.5286], ["N", 0.3333, 0.1667, 0.5286], ["N", 0.5, 0.5, 0.5286], ["N", 0.6667, 0.8333, 0.5286], ["N", 0.5, 0.0, 0.5286], ["N", 0.6667, 0.3333, 0.5286], ["N", 0.8333, 0.6667, 0.5286], ["N", 0.8333, 0.1667, 0.5286], ["Ga", 0.0, 0.5, 0.4869], ["Ga", 0.1667, 0.8333, 0.4869], ["Ga", 0.0, 0.0, 0.4869], ["Ga", 0.1667, 0.3333, 0.4869], ["Ga", 0.3333, 0.6667, 0.4869], ["Ga", 0.3333, 0.1667, 0.4869], ["Ga", 0.5, 0.5, 0.4869], ["Ga", 0.6667, 0.8333, 0.4869], ["Ga", 0.5, 0.0, 0.4869], ["Ga", 0.6667, 0.3333, 0.4869], ["Ga", 0.8333, 0.6667, 0.4869], ["Ga", 0.8333, 0.1667, 0.4869], ["N", 0.1667, 0.6667, 0.4733], ["N", 0.3333, 1.0, 0.4733], ["N", 0.1667, 0.1667, 0.4733], ["N", 0.3333, 0.5, 0.4733], ["N", 0.5, 0.8333, 0.4733], ["N", 0.5, 0.3333, 0.4733], ["N", 0.6667, 0.6667, 0.4733], ["N", 0.8333, 1.0, 0.4733], ["N", 0.6667, 0.1667, 0.4733], ["N", 0.8333, 0.5, 0.4733], ["N", 0.0, 0.8333, 0.4733], ["N", 1.0, 0.3333, 0.4733], ["Ga", 0.1667, 0.6667, 0.4316], ["Ga", 0.3333, 1.0, 0.4316], ["Ga", 0.1667, 0.1667, 0.4316], ["Ga", 0.3333, 0.5, 0.4316], ["Ga", 0.5, 0.8333, 0.4316], ["Ga", 0.5, 0.3333, 0.4316], ["Ga", 0.6667, 0.6667, 0.4316], ["Ga", 0.8333, 1.0, 0.4316], ["Ga", 0.6667, 0.1667, 0.4316], ["Ga", 0.8333, 0.5, 0.4316], ["Ga", 0.0, 0.8333, 0.4316], ["Ga", 1.0, 0.3333, 0.4316], ["N", 0.0, 0.5, 0.418], ["N", 0.1667, 0.8333, 0.418], ["N", 0.0, 0.0, 0.418], ["N", 0.1667, 0.3333, 0.418], ["N", 0.3333, 0.6667, 0.418], ["N", 0.3333, 0.1667, 0.418], ["N", 0.5, 0.5, 0.418], ["N", 0.6667, 0.8333, 0.418], ["N", 0.5, 0.0, 0.418], ["N", 0.6667, 0.3333, 0.418], ["N", 0.8333, 0.6667, 0.418], ["N", 0.8333, 0.1667, 0.418], ["Ga", 0.0, 0.5, 0.3763], ["Ga", 0.1667, 0.8333, 0.3763], ["Ga", 0.0, 0.0, 0.3763], ["Ga", 0.1667, 0.3333, 0.3763], ["Ga", 0.3333, 0.6667, 0.3763], ["Ga", 0.3333, 0.1667, 0.3763], ["Ga", 0.5, 0.5, 0.3763], ["Ga", 0.6667, 0.8333, 0.3763], ["Ga", 0.5, 0.0, 0.3763], ["Ga", 0.6667, 0.3333, 0.3763], ["Ga", 0.8333, 0.6667, 0.3763], ["Ga", 0.8333, 0.1667, 0.3763], ["N", 0.1667, 0.6667, 0.3626], ["N", 0.3333, 1.0, 0.3626], ["N", 0.1667, 0.1667, 0.3626], ["N", 0.3333, 0.5, 0.3626], ["N", 0.5, 0.8333, 0.3626], ["N", 0.5, 0.3333, 0.3626], ["N", 0.6667, 0.6667, 0.3626], ["N", 0.8333, 1.0, 0.3626], ["N", 0.6667, 0.1667, 0.3626], ["N", 0.8333, 0.5, 0.3626], ["N", 0.0, 0.8333, 0.3626], ["N", 1.0, 0.3333, 0.3626], ["H", 0.3333, 1.0, 0.3409], ["H", 0.1667, 0.1667, 0.3409], ["H", 0.3333, 0.5, 0.3409], ["H", 0.5, 0.8333, 0.3409], ["H", 0.6667, 0.6667, 0.3409], ["H", 0.6667, 0.1667, 0.3409], ["H", 0.8333, 0.5, 0.3409], ["H", 0.0, 0.8333, 0.3409], ["H", 1.0, 0.3333, 0.3409], ["Ga", 0.9976, 0.4986, 0.0007], ["Ga", 0.1697, 0.8327, 0.999], ["Ga", 0.998, 0.9982, 0.0069], ["Ga", 0.1639, 0.3329, 0.0019], ["Ga", 0.3309, 0.6641, 0.0014], ["Ga", 0.334, 0.1615, 0.9988], ["Ga", 0.4943, 0.4934, 0.0027], ["Ga", 0.661, 0.8314, 1.0], ["Ga", 0.5033, 0.9971, 0.9977], ["Ga", 0.6642, 0.329, 0.9999], ["Ga", 0.8311, 0.6638, 0.0005], ["Ga", 0.8354, 0.1693, 0.9962], ["N", 0.1637, 0.665, 0.0139], ["N", 0.3352, 0.9975, 0.0133], ["N", 0.1674, 0.1651, 0.0132], ["N", 0.3308, 0.4977, 0.0151], ["N", 0.4971, 0.8309, 0.0145], ["N", 0.4974, 0.3281, 0.0141], ["N", 0.6641, 0.6646, 0.0137], ["N", 0.8307, 0.9994, 0.0127], ["N", 0.6679, 0.1642, 0.0131], ["N", 0.8307, 0.4976, 0.0136], ["N", 0.0004, 0.8313, 0.0131], ["N", 0.9975, 0.3322, 0.0143], ["Ga", 0.1663, 0.6664, 0.0554], ["Ga", 0.3345, 0.9996, 0.0546], ["Ga", 0.1691, 0.1682, 0.0559], ["Ga", 0.3332, 0.5005, 0.0562], ["Ga", 0.4994, 0.8338, 0.0554], ["Ga", 0.5001, 0.3321, 0.0555], ["Ga", 0.6664, 0.6668, 0.0553], ["Ga", 0.831, 0.0007, 0.0555], ["Ga", 0.6667, 0.1659, 0.0545], ["Ga", 0.8328, 0.4989, 0.0553], ["Ga", 0.0006, 0.8314, 0.0559], ["Ga", 0.9987, 0.3329, 0.0553], ["N", 0.0, 0.5, 0.0689], ["N", 0.1667, 0.8333, 0.0689], ["N", 0.0, 0.0, 0.0689], ["N", 0.1667, 0.3333, 0.0689], ["N", 0.3333, 0.6667, 0.0689], ["N", 0.3333, 0.1667, 0.0689], ["N", 0.5, 0.5, 0.0689], ["N", 0.6667, 0.8333, 0.0689], ["N", 0.5, 0.0, 0.0689], ["N", 0.6667, 0.3333, 0.0689], ["N", 0.8333, 0.6667, 0.0689], ["N", 0.8333, 0.1667, 0.0689], ["Ga", 0.0, 0.5, 0.1106], ["Ga", 0.1667, 0.8333, 0.1106], ["Ga", 0.0, 0.0, 0.1106], ["Ga", 0.1667, 0.3333, 0.1106], ["Ga", 0.3333, 0.6667, 0.1106], ["Ga", 0.3333, 0.1667, 0.1106], ["Ga", 0.5, 0.5, 0.1106], ["Ga", 0.6667, 0.8333, 0.1106], ["Ga", 0.5, 0.0, 0.1106], ["Ga", 0.6667, 0.3333, 0.1106], ["Ga", 0.8333, 0.6667, 0.1106], ["Ga", 0.8333, 0.1667, 0.1106], ["N", 0.1667, 0.6667, 0.1243], ["N", 0.3333, 1.0, 0.1243], ["N", 0.1667, 0.1667, 0.1243], ["N", 0.3333, 0.5, 0.1243], ["N", 0.5, 0.8333, 0.1243], ["N", 0.5, 0.3333, 0.1243], ["N", 0.6667, 0.6667, 0.1243], ["N", 0.8333, 1.0, 0.1243], ["N", 0.6667, 0.1667, 0.1243], ["N", 0.8333, 0.5, 0.1243], ["N", 0.0, 0.8333, 0.1243], ["N", 1.0, 0.3333, 0.1243], ["Ga", 0.1667, 0.6667, 0.1659], ["Ga", 0.3333, 1.0, 0.1659], ["Ga", 0.1667, 0.1667, 0.1659], ["Ga", 0.3333, 0.5, 0.1659], ["Ga", 0.5, 0.8333, 0.1659], ["Ga", 0.5, 0.3333, 0.1659], ["Ga", 0.6667, 0.6667, 0.1659], ["Ga", 0.8333, 1.0, 0.1659], ["Ga", 0.6667, 0.1667, 0.1659], ["Ga", 0.8333, 0.5, 0.1659], ["Ga", 0.0, 0.8333, 0.1659], ["Ga", 1.0, 0.3333, 0.1659], ["N", 0.0, 0.5, 0.1796], ["N", 0.1667, 0.8333, 0.1796], ["N", 0.0, 0.0, 0.1796], ["N", 0.1667, 0.3333, 0.1796], ["N", 0.3333, 0.6667, 0.1796], ["N", 0.3333, 0.1667, 0.1796], ["N", 0.5, 0.5, 0.1796], ["N", 0.6667, 0.8333, 0.1796], ["N", 0.5, 0.0, 0.1796], ["N", 0.6667, 0.3333, 0.1796], ["N", 0.8333, 0.6667, 0.1796], ["N", 0.8333, 0.1667, 0.1796], ["Ga", 0.0, 0.5, 0.2212], ["Ga", 0.1667, 0.8333, 0.2212], ["Ga", 0.0, 0.0, 0.2212], ["Ga", 0.1667, 0.3333, 0.2212], ["Ga", 0.3333, 0.6667, 0.2212], ["Ga", 0.3333, 0.1667, 0.2212], ["Ga", 0.5, 0.5, 0.2212], ["Ga", 0.6667, 0.8333, 0.2212], ["Ga", 0.5, 0.0, 0.2212], ["Ga", 0.6667, 0.3333, 0.2212], ["Ga", 0.8333, 0.6667, 0.2212], ["Ga", 0.8333, 0.1667, 0.2212], ["N", 0.1667, 0.6667, 0.2349], ["N", 0.3333, 1.0, 0.2349], ["N", 0.1667, 0.1667, 0.2349], ["N", 0.3333, 0.5, 0.2349], ["N", 0.5, 0.8333, 0.2349], ["N", 0.5, 0.3333, 0.2349], ["N", 0.6667, 0.6667, 0.2349], ["N", 0.8333, 1.0, 0.2349], ["N", 0.6667, 0.1667, 0.2349], ["N", 0.8333, 0.5, 0.2349], ["N", 0.0, 0.8333, 0.2349], ["N", 1.0, 0.3333, 0.2349], ["H", 0.3333, 1.0, 0.2566], ["H", 0.1667, 0.1667, 0.2566], ["H", 0.3333, 0.5, 0.2566], ["H", 0.5, 0.8333, 0.2566], ["H", 0.6667, 0.6667, 0.2566], ["H", 0.6667, 0.1667, 0.2566], ["H", 0.8333, 0.5, 0.2566], ["H", 0.0, 0.8333, 0.2566], ["H", 1.0, 0.3333, 0.2566], ["N", 0.3858, 0.919, 0.8489], ["O", 0.723, 0.7174, 0.871], ["Sc", 0.6657, 0.349, 0.88], ["Sc", 0.0012, 0.3281, 0.6611], ["Sc", 0.1515, 0.6768, 0.9336], ["Al", 0.6549, 0.4453, 0.7199], ["Sc", 0.7706, 0.983, 0.7339], ["O", 0.1801, 0.8333, 0.96], ["N", 0.4635, 0.047, 0.7475], ["Sc", 0.8637, 0.5192, 0.663], ["Sc", 0.3582, 0.4565, 0.7134], ["Al", 0.0143, 0.3546, 0.9466], ["N", 0.0904, 0.5279, 0.7434], ["Al", 0.9991, 0.6287, 0.8711], ["N", 0.5142, 0.5069, 0.6372], ["O", 0.5013, 0.9758, 0.6353], ["O", 0.8413, 0.4861, 0.8543], ["Sc", 0.8905, 0.352, 0.7315], ["Al", 0.1254, 0.6738, 0.767], ["N", 0.9954, 0.6835, 0.6899], ["N", 0.2028, 0.3274, 0.7412], ["O", 0.5654, 0.8456, 0.7441], ["N", 0.6218, 0.0231, 0.7962], ["N", 0.5172, 0.9862, 0.9577], ["N", 0.0137, 0.6298, 0.7995], ["Sc", 0.2068, 0.1906, 0.8862], ["O", 0.4754, 0.4767, 0.9628], ["O", 0.3452, 0.3635, 0.9094], ["O", 0.1308, 0.4576, 0.9169], ["O", 0.6776, 0.4874, 0.6833], ["O", 0.0172, 0.0187, 0.6381], ["O", 0.0296, 0.006, 0.8861], ["Sc", 0.5077, 0.8136, 0.7029], ["N", 0.8062, 0.161, 0.6431], ["Al", 0.1348, 0.4105, 0.7636], ["Al", 0.6281, 0.1457, 0.6512], ["N", 0.6487, 0.4978, 0.9133], ["O", 0.8159, 0.6551, 0.9615], ["Sc", 0.3607, 0.3216, 0.7652], ["Sc", 0.3982, 0.1259, 0.7154], ["N", 0.0655, 0.3631, 0.7996], ["N", 0.1859, 0.0403, 0.6861], ["Sc", 0.3181, 0.4882, 0.9381], ["Sc", 0.6836, 0.1778, 0.9383], ["O", 0.4727, 0.3414, 0.7244], ["Al", 0.3424, 0.8203, 0.6492], ["N", 0.9863, 0.6661, 0.9088], ["O", 0.1424, 0.2874, 0.8574], ["O", 0.6577, 0.3275, 0.96], ["Sc", 0.3555, 0.9896, 0.9374], ["Sc", 0.6726, 0.6693, 0.6606], ["Al", 0.477, 0.8044, 0.9424], ["O", 0.9329, 0.9551, 0.7359], ["N", 0.2106, 0.8687, 0.6398], ["O", 0.1591, 0.3495, 0.963], ["O", 0.1621, 0.3218, 0.6363], ["Sc", 0.2768, 0.9852, 0.7724], ["N", 0.2983, 0.8042, 0.7825], ["N", 0.856, 0.1967, 0.9568], ["Sc", 0.8243, 0.5092, 0.9339], ["Sc", 0.9157, 0.7661, 0.7199], ["Sc", 0.6099, 0.2205, 0.7738], ["O", 0.7387, 0.6053, 0.7392], ["O", 0.3233, 0.3317, 0.6787], ["Sc", 0.9539, 0.4531, 0.8188], ["O", 0.2861, 0.2874, 0.8058], ["O", 0.204, 0.4882, 0.6857], ["O", 0.4731, 0.5348, 0.759], ["Sc", 0.8433, 0.1521, 0.795], ["O", 0.634, 0.8102, 0.9612], ["Al", 0.1659, 0.1763, 0.6591], ["O", 0.8463, 0.8268, 0.6837], ["Sc", 0.8341, 0.9982, 0.6619], ["Sc", 0.9136, 0.8024, 0.8921], ["Al", 0.515, 0.0444, 0.8235], ["O", 0.0506, 0.7832, 0.7537], ["O", 0.6622, 0.3164, 0.6363], ["O", 0.7788, 0.6856, 0.7957], ["O", 0.3174, 0.1762, 0.6355], ["O", 0.02, 0.1677, 0.6827], ["O", 0.6914, 0.833, 0.6375], ["Sc", 0.1783, 0.4655, 0.874], ["Sc", 0.1932, 0.7801, 0.8238], ["O", 0.3409, 0.152, 0.9598], ["Sc", 0.7694, 0.6236, 0.8393], ["O", 0.9194, 0.3999, 0.6911], ["O", 0.4295, 0.1187, 0.8014], ["O", 0.3293, 0.6592, 0.9617], ["O", 0.6979, 0.9738, 0.695], ["Al", 0.126, 0.2617, 0.8193], ["N", 0.1449, 0.6156, 0.8558], ["N", 0.4734, 0.1574, 0.9064], ["O", 0.9796, 0.0881, 0.8174], ["O", 0.3299, 0.7892, 0.6869], ["O", 0.2509, 0.114, 0.7469], ["O", 0.7906, 0.3026, 0.7982], ["O", 0.1128, 0.9115, 0.8041], ["O", 0.9958, 0.4868, 0.6377], ["Al", 0.3118, 0.0424, 0.6587], ["O", 0.4995, 0.6654, 0.9196], ["O", 0.4989, 0.6377, 0.6887], ["O", 0.5725, 0.4484, 0.8522], ["N", 0.9801, 0.7725, 0.8529], ["O", 0.714, 0.3442, 0.7374], ["O", 0.8492, 0.6691, 0.6378], ["O", 0.378, 0.5863, 0.8682], ["Al", 0.4857, 0.9118, 0.7684], ["Sc", 0.5046, 0.3389, 0.6588], ["Sc", 0.366, 0.7632, 0.8744], ["Sc", 0.3384, 0.5061, 0.6532], ["Al", 0.9647, 0.7583, 0.7883], ["Sc", 0.1328, 0.6117, 0.6999], ["O", 0.5685, 0.389, 0.7863], ["Al", 0.6373, 0.565, 0.7716], ["Sc", 0.1086, 0.1225, 0.7197], ["O", 0.8591, 0.1738, 0.7511], ["Sc", 0.0238, 0.8429, 0.6613], ["Sc", 0.0677, 0.9858, 0.8404], ["O", 0.3386, 0.6737, 0.6342], ["O", 0.999, 0.5021, 0.9602], ["N", 0.3441, 0.8117, 0.9145], ["O", 0.5675, 0.1911, 0.8491], ["Al", 0.4078, 0.0746, 0.8705], ["Sc", 0.6416, 0.6424, 0.9447], ["N", 0.2829, 0.1253, 0.8553], ["Sc", 0.4803, 0.3137, 0.9343], ["Sc", 0.4407, 0.2782, 0.8268], ["O", 0.7903, 0.336, 0.9093], ["N", 0.4891, 0.1396, 0.6758], ["Sc", 0.5336, 0.557, 0.8843]]}, "structure_after_r2scan": {"lattice_angstrom": [[9.567, 5.524, 0.0], [-9.567, 5.524, 0.0], [0.0, 0.0, 46.957]], "sites_fractional": [["Ga", 0.0025, 0.5008, 0.5983], ["Ga", 0.1741, 0.8405, 0.5996], ["Ga", 0.0021, 0.0034, 0.5981], ["Ga", 0.165, 0.3307, 0.5961], ["Ga", 0.3345, 0.6668, 0.5946], ["Ga", 0.3339, 0.1694, 0.5956], ["Ga", 0.506, 0.503, 0.5977], ["Ga", 0.6705, 0.8338, 0.5984], ["Ga", 0.5018, 0.9966, 0.5952], ["Ga", 0.6686, 0.3336, 0.5965], ["Ga", 0.8369, 0.6682, 0.5978], ["Ga", 0.8301, 0.1666, 0.6018], ["N", 0.1667, 0.6698, 0.5841], ["N", 0.3377, 0.0037, 0.5832], ["N", 0.1667, 0.1665, 0.5829], ["N", 0.3339, 0.4983, 0.5837], ["N", 0.5044, 0.8318, 0.5829], ["N", 0.5024, 0.3345, 0.5833], ["N", 0.6722, 0.6697, 0.5836], ["N", 0.8353, 0.0038, 0.5851], ["N", 0.668, 0.166, 0.5839], ["N", 0.8357, 0.5011, 0.5842], ["N", 0.0048, 0.8367, 0.5851], ["N", 0.9975, 0.3313, 0.5847], ["Ga", 0.1657, 0.6672, 0.5425], ["Ga", 0.3334, 0.0001, 0.542], ["Ga", 0.1661, 0.1662, 0.5418], ["Ga", 0.3336, 0.4993, 0.5421], ["Ga", 0.5015, 0.8332, 0.5417], ["Ga", 0.5005, 0.3337, 0.5421], ["Ga", 0.6677, 0.6675, 0.5424], ["Ga", 0.8336, 0.0012, 0.5433], ["Ga", 0.6678, 0.1668, 0.5424], ["Ga", 0.8339, 0.5005, 0.5425], ["Ga", 0.0009, 0.834, 0.543], ["Ga", 0.9985, 0.3324, 0.5429], ["N", 0.0, 0.5, 0.5286], ["N", 0.1667, 0.8333, 0.5286], ["N", 0.0, 0.0, 0.5286], ["N", 0.1667, 0.3333, 0.5286], ["N", 0.3333, 0.6667, 0.5286], ["N", 0.3333, 0.1667, 0.5286], ["N", 0.5, 0.5, 0.5286], ["N", 0.6667, 0.8333, 0.5286], ["N", 0.5, 0.0, 0.5286], ["N", 0.6667, 0.3333, 0.5286], ["N", 0.8333, 0.6667, 0.5286], ["N", 0.8333, 0.1667, 0.5286], ["Ga", 0.0, 0.5, 0.4869], ["Ga", 0.1667, 0.8333, 0.4869], ["Ga", 0.0, 0.0, 0.4869], ["Ga", 0.1667, 0.3333, 0.4869], ["Ga", 0.3333, 0.6667, 0.4869], ["Ga", 0.3333, 0.1667, 0.4869], ["Ga", 0.5, 0.5, 0.4869], ["Ga", 0.6667, 0.8333, 0.4869], ["Ga", 0.5, 0.0, 0.4869], ["Ga", 0.6667, 0.3333, 0.4869], ["Ga", 0.8333, 0.6667, 0.4869], ["Ga", 0.8333, 0.1667, 0.4869], ["N", 0.1667, 0.6667, 0.4733], ["N", 0.3333, 1.0, 0.4733], ["N", 0.1667, 0.1667, 0.4733], ["N", 0.3333, 0.5, 0.4733], ["N", 0.5, 0.8333, 0.4733], ["N", 0.5, 0.3333, 0.4733], ["N", 0.6667, 0.6667, 0.4733], ["N", 0.8333, 1.0, 0.4733], ["N", 0.6667, 0.1667, 0.4733], ["N", 0.8333, 0.5, 0.4733], ["N", 0.0, 0.8333, 0.4733], ["N", 1.0, 0.3333, 0.4733], ["Ga", 0.1667, 0.6667, 0.4316], ["Ga", 0.3333, 1.0, 0.4316], ["Ga", 0.1667, 0.1667, 0.4316], ["Ga", 0.3333, 0.5, 0.4316], ["Ga", 0.5, 0.8333, 0.4316], ["Ga", 0.5, 0.3333, 0.4316], ["Ga", 0.6667, 0.6667, 0.4316], ["Ga", 0.8333, 1.0, 0.4316], ["Ga", 0.6667, 0.1667, 0.4316], ["Ga", 0.8333, 0.5, 0.4316], ["Ga", 0.0, 0.8333, 0.4316], ["Ga", 1.0, 0.3333, 0.4316], ["N", 0.0, 0.5, 0.418], ["N", 0.1667, 0.8333, 0.418], ["N", 0.0, 0.0, 0.418], ["N", 0.1667, 0.3333, 0.418], ["N", 0.3333, 0.6667, 0.418], ["N", 0.3333, 0.1667, 0.418], ["N", 0.5, 0.5, 0.418], ["N", 0.6667, 0.8333, 0.418], ["N", 0.5, 0.0, 0.418], ["N", 0.6667, 0.3333, 0.418], ["N", 0.8333, 0.6667, 0.418], ["N", 0.8333, 0.1667, 0.418], ["Ga", 0.0, 0.5, 0.3763], ["Ga", 0.1667, 0.8333, 0.3763], ["Ga", 0.0, 0.0, 0.3763], ["Ga", 0.1667, 0.3333, 0.3763], ["Ga", 0.3333, 0.6667, 0.3763], ["Ga", 0.3333, 0.1667, 0.3763], ["Ga", 0.5, 0.5, 0.3763], ["Ga", 0.6667, 0.8333, 0.3763], ["Ga", 0.5, 0.0, 0.3763], ["Ga", 0.6667, 0.3333, 0.3763], ["Ga", 0.8333, 0.6667, 0.3763], ["Ga", 0.8333, 0.1667, 0.3763], ["N", 0.1667, 0.6667, 0.3626], ["N", 0.3333, 1.0, 0.3626], ["N", 0.1667, 0.1667, 0.3626], ["N", 0.3333, 0.5, 0.3626], ["N", 0.5, 0.8333, 0.3626], ["N", 0.5, 0.3333, 0.3626], ["N", 0.6667, 0.6667, 0.3626], ["N", 0.8333, 1.0, 0.3626], ["N", 0.6667, 0.1667, 0.3626], ["N", 0.8333, 0.5, 0.3626], ["N", 0.0, 0.8333, 0.3626], ["N", 1.0, 0.3333, 0.3626], ["H", 0.3333, 1.0, 0.3409], ["H", 0.1667, 0.1667, 0.3409], ["H", 0.3333, 0.5, 0.3409], ["H", 0.5, 0.8333, 0.3409], ["H", 0.6667, 0.6667, 0.3409], ["H", 0.6667, 0.1667, 0.3409], ["H", 0.8333, 0.5, 0.3409], ["H", 0.0, 0.8333, 0.3409], ["H", 1.0, 0.3333, 0.3409], ["Ga", 0.9972, 0.5006, 0.0005], ["Ga", 0.1695, 0.8347, 0.9987], ["Ga", 0.9977, 0.9995, 0.0064], ["Ga", 0.1634, 0.3344, 0.0016], ["Ga", 0.3303, 0.6656, 0.0011], ["Ga", 0.3336, 0.1627, 0.9987], ["Ga", 0.4935, 0.4947, 0.0022], ["Ga", 0.6597, 0.8325, 0.9998], ["Ga", 0.5029, 0.9987, 0.9972], ["Ga", 0.6634, 0.3306, 0.9995], ["Ga", 0.8298, 0.6649, 0.0], ["Ga", 0.835, 0.1711, 0.996], ["N", 0.1635, 0.6668, 0.0137], ["N", 0.3349, 0.9988, 0.0132], ["N", 0.167, 0.1666, 0.0132], ["N", 0.3304, 0.4992, 0.0148], ["N", 0.4963, 0.8323, 0.0144], ["N", 0.4971, 0.3299, 0.0139], ["N", 0.6631, 0.6657, 0.0136], ["N", 0.8302, 0.0004, 0.0126], ["N", 0.6674, 0.166, 0.0129], ["N", 0.83, 0.499, 0.0135], ["N", 0.9996, 0.8323, 0.013], ["N", 0.9974, 0.3343, 0.0143], ["Ga", 0.1663, 0.6666, 0.0551], ["Ga", 0.3347, 0.9998, 0.0544], ["Ga", 0.169, 0.1684, 0.0557], ["Ga", 0.3332, 0.5006, 0.0559], ["Ga", 0.4992, 0.834, 0.0552], ["Ga", 0.5001, 0.3324, 0.0552], ["Ga", 0.6662, 0.6668, 0.0551], ["Ga", 0.8308, 0.0008, 0.0552], ["Ga", 0.6665, 0.1661, 0.0542], ["Ga", 0.8326, 0.499, 0.055], ["Ga", 0.0005, 0.8315, 0.0556], ["Ga", 0.9986, 0.3331, 0.0552], ["N", 0.0, 0.5, 0.0689], ["N", 0.1667, 0.8333, 0.0689], ["N", 0.0, 0.0, 0.0689], ["N", 0.1667, 0.3333, 0.0689], ["N", 0.3333, 0.6667, 0.0689], ["N", 0.3333, 0.1667, 0.0689], ["N", 0.5, 0.5, 0.0689], ["N", 0.6667, 0.8333, 0.0689], ["N", 0.5, 0.0, 0.0689], ["N", 0.6667, 0.3333, 0.0689], ["N", 0.8333, 0.6667, 0.0689], ["N", 0.8333, 0.1667, 0.0689], ["Ga", 0.0, 0.5, 0.1106], ["Ga", 0.1667, 0.8333, 0.1106], ["Ga", 0.0, 0.0, 0.1106], ["Ga", 0.1667, 0.3333, 0.1106], ["Ga", 0.3333, 0.6667, 0.1106], ["Ga", 0.3333, 0.1667, 0.1106], ["Ga", 0.5, 0.5, 0.1106], ["Ga", 0.6667, 0.8333, 0.1106], ["Ga", 0.5, 0.0, 0.1106], ["Ga", 0.6667, 0.3333, 0.1106], ["Ga", 0.8333, 0.6667, 0.1106], ["Ga", 0.8333, 0.1667, 0.1106], ["N", 0.1667, 0.6667, 0.1243], ["N", 0.3333, 1.0, 0.1243], ["N", 0.1667, 0.1667, 0.1243], ["N", 0.3333, 0.5, 0.1243], ["N", 0.5, 0.8333, 0.1243], ["N", 0.5, 0.3333, 0.1243], ["N", 0.6667, 0.6667, 0.1243], ["N", 0.8333, 1.0, 0.1243], ["N", 0.6667, 0.1667, 0.1243], ["N", 0.8333, 0.5, 0.1243], ["N", 0.0, 0.8333, 0.1243], ["N", 1.0, 0.3333, 0.1243], ["Ga", 0.1667, 0.6667, 0.1659], ["Ga", 0.3333, 1.0, 0.1659], ["Ga", 0.1667, 0.1667, 0.1659], ["Ga", 0.3333, 0.5, 0.1659], ["Ga", 0.5, 0.8333, 0.1659], ["Ga", 0.5, 0.3333, 0.1659], ["Ga", 0.6667, 0.6667, 0.1659], ["Ga", 0.8333, 1.0, 0.1659], ["Ga", 0.6667, 0.1667, 0.1659], ["Ga", 0.8333, 0.5, 0.1659], ["Ga", 0.0, 0.8333, 0.1659], ["Ga", 1.0, 0.3333, 0.1659], ["N", 0.0, 0.5, 0.1796], ["N", 0.1667, 0.8333, 0.1796], ["N", 0.0, 0.0, 0.1796], ["N", 0.1667, 0.3333, 0.1796], ["N", 0.3333, 0.6667, 0.1796], ["N", 0.3333, 0.1667, 0.1796], ["N", 0.5, 0.5, 0.1796], ["N", 0.6667, 0.8333, 0.1796], ["N", 0.5, 0.0, 0.1796], ["N", 0.6667, 0.3333, 0.1796], ["N", 0.8333, 0.6667, 0.1796], ["N", 0.8333, 0.1667, 0.1796], ["Ga", 0.0, 0.5, 0.2212], ["Ga", 0.1667, 0.8333, 0.2212], ["Ga", 0.0, 0.0, 0.2212], ["Ga", 0.1667, 0.3333, 0.2212], ["Ga", 0.3333, 0.6667, 0.2212], ["Ga", 0.3333, 0.1667, 0.2212], ["Ga", 0.5, 0.5, 0.2212], ["Ga", 0.6667, 0.8333, 0.2212], ["Ga", 0.5, 0.0, 0.2212], ["Ga", 0.6667, 0.3333, 0.2212], ["Ga", 0.8333, 0.6667, 0.2212], ["Ga", 0.8333, 0.1667, 0.2212], ["N", 0.1667, 0.6667, 0.2349], ["N", 0.3333, 1.0, 0.2349], ["N", 0.1667, 0.1667, 0.2349], ["N", 0.3333, 0.5, 0.2349], ["N", 0.5, 0.8333, 0.2349], ["N", 0.5, 0.3333, 0.2349], ["N", 0.6667, 0.6667, 0.2349], ["N", 0.8333, 1.0, 0.2349], ["N", 0.6667, 0.1667, 0.2349], ["N", 0.8333, 0.5, 0.2349], ["N", 0.0, 0.8333, 0.2349], ["N", 1.0, 0.3333, 0.2349], ["H", 0.3333, 1.0, 0.2566], ["H", 0.1667, 0.1667, 0.2566], ["H", 0.3333, 0.5, 0.2566], ["H", 0.5, 0.8333, 0.2566], ["H", 0.6667, 0.6667, 0.2566], ["H", 0.6667, 0.1667, 0.2566], ["H", 0.8333, 0.5, 0.2566], ["H", 0.0, 0.8333, 0.2566], ["H", 1.0, 0.3333, 0.2566], ["N", 0.3793, 0.9195, 0.8487], ["O", 0.7196, 0.7177, 0.8709], ["Sc", 0.6589, 0.3484, 0.8798], ["Sc", 0.0029, 0.33, 0.6616], ["Sc", 0.1477, 0.6791, 0.9334], ["Al", 0.6512, 0.4428, 0.7199], ["Sc", 0.7658, 0.9819, 0.7352], ["O", 0.1785, 0.8367, 0.9598], ["N", 0.4572, 0.0437, 0.7474], ["Sc", 0.8628, 0.5182, 0.6631], ["Sc", 0.3576, 0.4565, 0.7138], ["Al", 0.0128, 0.3577, 0.9466], ["N", 0.0884, 0.5286, 0.7434], ["Al", 0.994, 0.6286, 0.8711], ["N", 0.5154, 0.5076, 0.6372], ["O", 0.502, 0.9758, 0.6353], ["O", 0.8362, 0.487, 0.8544], ["Sc", 0.8884, 0.3522, 0.7318], ["Al", 0.1213, 0.6728, 0.7675], ["N", 0.9941, 0.6836, 0.69], ["N", 0.1982, 0.3268, 0.741], ["O", 0.5596, 0.844, 0.7442], ["N", 0.6166, 0.0259, 0.7955], ["N", 0.5155, 0.9885, 0.9571], ["N", 0.0079, 0.6291, 0.7994], ["Sc", 0.2031, 0.1912, 0.8859], ["O", 0.4726, 0.4792, 0.9624], ["O", 0.3418, 0.3662, 0.9091], ["O", 0.1274, 0.4601, 0.9169], ["O", 0.6769, 0.4869, 0.6835], ["O", 0.0177, 0.0206, 0.6381], ["O", 0.0253, 0.0076, 0.8854], ["Sc", 0.508, 0.8139, 0.703], ["N", 0.8069, 0.1617, 0.643], ["Al", 0.1324, 0.4113, 0.764], ["Al", 0.6282, 0.1458, 0.6515], ["N", 0.644, 0.4991, 0.9132], ["O", 0.8121, 0.6569, 0.9613], ["Sc", 0.3562, 0.3196, 0.7651], ["Sc", 0.3952, 0.1244, 0.7155], ["N", 0.0602, 0.3639, 0.7997], ["N", 0.1853, 0.0416, 0.6858], ["Sc", 0.3153, 0.4911, 0.9377], ["Sc", 0.6828, 0.1802, 0.9384], ["O", 0.4692, 0.3394, 0.7238], ["Al", 0.3426, 0.821, 0.6494], ["N", 0.9824, 0.6674, 0.9086], ["O", 0.1371, 0.2882, 0.8574], ["O", 0.6545, 0.3286, 0.9598], ["Sc", 0.3522, 0.9916, 0.937], ["Sc", 0.6739, 0.6701, 0.6611], ["Al", 0.4739, 0.8058, 0.9422], ["O", 0.9279, 0.9532, 0.7356], ["N", 0.2114, 0.87, 0.6397], ["O", 0.1573, 0.3523, 0.963], ["O", 0.1636, 0.3238, 0.6362], ["Sc", 0.2699, 0.9827, 0.7724], ["N", 0.2934, 0.8036, 0.7828], ["N", 0.8544, 0.1998, 0.9567], ["Sc", 0.8203, 0.5103, 0.9336], ["Sc", 0.912, 0.7644, 0.7203], ["Sc", 0.6061, 0.2188, 0.7738], ["O", 0.735, 0.6024, 0.7391], ["O", 0.324, 0.3337, 0.6784], ["Sc", 0.9494, 0.4536, 0.8191], ["O", 0.2817, 0.2896, 0.8056], ["O", 0.2029, 0.4883, 0.6859], ["O", 0.4704, 0.5332, 0.7576], ["Sc", 0.8386, 0.1538, 0.7954], ["O", 0.63, 0.8115, 0.9613], ["Al", 0.1668, 0.1781, 0.6593], ["O", 0.847, 0.8269, 0.6835], ["Sc", 0.835, 0.9992, 0.6626], ["Sc", 0.9106, 0.8043, 0.8913], ["Al", 0.5093, 0.0446, 0.8232], ["O", 0.0469, 0.7829, 0.7538], ["O", 0.6612, 0.3159, 0.6362], ["O", 0.774, 0.6858, 0.7953], ["O", 0.3178, 0.1771, 0.6355], ["O", 0.0206, 0.1691, 0.6825], ["O", 0.694, 0.8337, 0.6375], ["Sc", 0.1744, 0.4667, 0.8741], ["Sc", 0.1869, 0.7821, 0.8241], ["O", 0.339, 0.1533, 0.9599], ["Sc", 0.7644, 0.6234, 0.8392], ["O", 0.9205, 0.402, 0.6913], ["O", 0.4238, 0.1187, 0.801], ["O", 0.3271, 0.6617, 0.9616], ["O", 0.6988, 0.9737, 0.6957], ["Al", 0.1219, 0.2638, 0.8194], ["N", 0.1406, 0.6168, 0.8558], ["N", 0.4656, 0.1595, 0.9059], ["O", 0.9749, 0.0903, 0.8174], ["O", 0.33, 0.7891, 0.6869], ["O", 0.2482, 0.1138, 0.7465], ["O", 0.7859, 0.3039, 0.7984], ["O", 0.1054, 0.9106, 0.8039], ["O", 0.9955, 0.4866, 0.6375], ["Al", 0.3116, 0.0431, 0.6588], ["O", 0.4963, 0.6684, 0.9194], ["O", 0.4991, 0.6381, 0.6885], ["O", 0.5673, 0.4487, 0.852], ["N", 0.9761, 0.7725, 0.8525], ["O", 0.7095, 0.3403, 0.7369], ["O", 0.8504, 0.6695, 0.6377], ["O", 0.3734, 0.5888, 0.868], ["Al", 0.4791, 0.9096, 0.7686], ["Sc", 0.5039, 0.3386, 0.6594], ["Sc", 0.358, 0.7633, 0.8742], ["Sc", 0.3399, 0.5089, 0.654], ["Al", 0.9592, 0.7573, 0.7882], ["Sc", 0.1323, 0.6123, 0.7005], ["O", 0.5635, 0.3886, 0.7858], ["Al", 0.6335, 0.5642, 0.7713], ["Sc", 0.1049, 0.1212, 0.72], ["O", 0.8549, 0.1738, 0.7513], ["Sc", 0.025, 0.8443, 0.6618], ["Sc", 0.062, 0.9871, 0.8402], ["O", 0.3382, 0.6745, 0.6341], ["O", 0.9968, 0.5045, 0.9602], ["N", 0.3406, 0.8131, 0.9146], ["O", 0.5614, 0.1909, 0.8488], ["Al", 0.4013, 0.0749, 0.8702], ["Sc", 0.6386, 0.6447, 0.9442], ["N", 0.2768, 0.1251, 0.8545], ["Sc", 0.4754, 0.3152, 0.9341], ["Sc", 0.4362, 0.2787, 0.8265], ["O", 0.7841, 0.3356, 0.909], ["N", 0.4887, 0.1399, 0.6757], ["Sc", 0.5293, 0.5586, 0.8838]]}, "definitions": "The barrier for holes is the channel's valence edge less the insulator's, and that for electrons is the insulator's conduction edge less the channel's. By our own rule, the glass's valence edge passes over one filled level for every 20 anions, which in oxides usually puts it 0.2 to 0.7 eV under the highest, and with nitrogen can put it further. Its conduction edge passes over up to as many empty levels that are spread over fewer than ten atoms.", "run_times": ["r²SCAN and HSE06 on the channel's crystal (4 atoms): 11 s on 16 vCPUs (Intel Xeon).", "melt, quench and vibrations of the glass with PET-MAD, 6 runs (115 atoms): 3,488 to 3,741 s each on 4 vCPUs (AMD EPYC).", "r²SCAN relaxation of the glass in the DFT code, 6 runs (115 atoms): 104 to 946 s each on 16 vCPUs (AMD EPYC, Intel Xeon).", "levels of the glass in the DFT code, once with HSE06 and twice with dielectric-dependent PBE0, 6 runs (115 atoms): 232 to 732 s each on 16 vCPUs (AMD EPYC, Intel Xeon).", "melt and quench of the insulator on the channel with PET-MAD, 10 runs (298 atoms): 1,463 to 2,697 s each on 16 vCPUs (AMD EPYC).", "r²SCAN relaxation of the stack in the DFT code, 10 runs (388 atoms): 318 to 894 s each on 16 vCPUs (AMD EPYC, Intel Xeon)."]}